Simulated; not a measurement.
{"formula": "Sc4MgC2Sb", "space_group": "P-6m2", "property": "optical response and colour of a metal", "method": {"name": "r²SCAN", "program": "dft", "known_error": "In our tests on 21 metals, its reflectance near 633 nm missed the measured one by 4 percentage points in the median, but by 19 to 28 in copper, TiN and AuAl₂, and in an earlier test by 38 in VN."}, "notes": ["The spectrum is that of independent particles, without local fields or spin–orbit coupling. The free electrons' damping isn't calculated, but taken as 0.1 eV. The transitions between bands are smeared by 0.1 eV, and their lifetimes, which would smooth peaks and dips, are left out.", "A reflectance is a flat surface's at normal incidence, and the colour is that of its mirror reflection in daylight. They and ε are means over polarisations. The film is free-standing and has that mean ε, and the sunlight is AM1.5G. The sphere is far smaller than the wavelength, and a value for a range is a mean over photon energy.", "These are the figures of the magnetic order that is given, and can change much with that order. The plasma energy and colour can be far off if the moments are false.", "The lowest plasmon is taken as the first energy at which ε₁ rises through zero with an ε₂ under 2, or under 5 if that zero is sharp. The strongest peak of energy loss can lie far higher. Over 8 eV ε₁ often grazes zero, so the plasmon can be many eV wide, and another zero could have counted. Its energy hasn't been tested against measurement."], "caution": "The crystal's structure or ground state is in some doubt; see the notes after the results.", "structure": {"cell": {"a": 3.37, "c": 15.26}, "sites": [["Sc", "2g", 0, 0, 0.3431], ["Sc", "2h", "1/3", "2/3", 0.1847], ["Mg", "1a", 0, 0, 0], ["C", "2i", "2/3", "1/3", 0.2652], ["Sb", "1d", "1/3", "2/3", 0.5]], "relaxed_in": "r²SCAN", "starting_structure": "a calculated one from the Open Quantum Materials Database"}, "values": {"unscreened_plasma_energy_of_free_electrons_eV": 3.17, "least_unscreened_plasma_energy_over_polarisations_eV": 0.65, "polarisation_of_plasmon_and_onset": "across c", "lowest_plasmon_eV": 13.08, "interband_onset_eV": null, "reflectance_percent": {"450 nm": 43, "550 nm": 47, "633 nm": 50, "650 nm": 51}, "permittivity_at_633_nm": {"ε1": 0.22, "ε2": 11}, "interband_ε2": {"0.5 eV": 48, "0.75 eV": 66, "1 eV": 38, "1.25 eV": 16, "1.5 eV": 11, "2 eV": 11, "3 eV": 7.6, "5 eV": 6.2}, "colour_CIELAB": {"L*": 74, "a*": 1, "b*": 5, "C*": 5}, "sunlight_absorbed_by_an_opaque_piece_percent": 45, "daylight_through_a_10_nm_film_percent": 38, "width_of_hyperbolic_range_eV": 0.0, "absorption_of_a_small_sphere_in_water_um2_per_um3": {"400 to 700 nm": 23, "700 to 1350 nm": 6.2}, "mean_interband_ε2_from_800_to_2500_nm": 38}, "ground_state": {"method": "r²SCAN", "program": "dft", "energy_above_hull_meV_per_atom": 63, "magnetic_order": "antiferromagnetic"}, "notes_on_the_results": {"notes": ["The free electrons' plasma energy is 3.17 eV (3.9 across c and 0.7 along c). The plasmon is given for light polarised across c, where the crystal conducts best. That polarisation's ε₁ first rises through zero at 0.42 eV, but with an ε₂ of 56 that is too damped to count as a plasmon. The lowest zero that is sharp, or has little loss, is the plasmon at 13.08 eV.", "Up to 8 eV, the mean ε₂ of the transitions between bands has local peaks of 72 at 0.7 eV, 10 at 4.1 eV, 8.0 at 5.4 eV and 5.0 at 7.4 eV. For light polarised across c, the ε₂ of the transitions between bands is already over 1 at 0.3 eV, the lowest energy that is looked at, so no onset is given. A clear window, in which it stays under 1 just above the plasmon, is looked for only where the plasmon lies under 5 eV.", "At 633 nm, by axis, ε is −5.1 + 11i across c and 11 + 11i along c. Depending on the polarisation, it reflects 56% across c and 39% along c, a contrast of 17 points.", "Between 0.5 and 5 eV, a small sphere of it in water absorbs with its most prominent peak at 4.96 eV, where its cross-section for each volume is 81 μm² per μm³ and ε is −1.9 + 4.9i for the polarisation that absorbs most. The sphere's plasmon needs ε₁ near −3.5 and a small ε₂.", "From 0.69 eV to 3.18 eV, ε₁ is negative for one polarisation and positive for another, and that is the widest of several such stretches. But to count as hyperbolic it has to be larger in size than ε₂ in both, and no such range is 0.05 eV wide. Within that stretch it comes nearest at 1.44 eV, where ε is −15 + 13i across c and 9.3 + 9.5i along c.", "The remaining notes are on the crystal's structure and ground state.", "Only some starts reach its moments, and DFT often gives such a metal moments that the real one lacks, so this one's may not be real."]}, "run_times": {"this_property": ["r²SCAN single point with independent-particle optics (8 atoms, 900 k-points, 104 bands, k·p interpolation between the k-points, spin-polarised): 70 s on 16 vCPUs (AMD EPYC)."]}}